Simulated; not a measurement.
{"formula": "Zr4AlPN2", "space_group": "P-6m2", "property": "optical response and colour of a metal", "method": {"name": "r²SCAN", "program": "dft", "known_error": "In our tests on 21 metals, its reflectance near 633 nm missed the measured one by 4 percentage points in the median, but by 19 to 28 in copper, TiN and AuAl₂, and in an earlier test by 38 in VN."}, "notes": ["The spectrum is that of independent particles, without local fields or spin–orbit coupling. The free electrons' damping isn't calculated, but taken as 0.1 eV. The transitions between bands are smeared by 0.1 eV, and their lifetimes, which would smooth peaks and dips, are left out.", "A reflectance is a flat surface's at normal incidence, and the colour is that of its mirror reflection in daylight. They and ε are means over polarisations. The film is free-standing and has that mean ε, and the sunlight is AM1.5G. The sphere is far smaller than the wavelength, and a value for a range is a mean over photon energy. The dip is the lowest clear local minimum from 390 to 750 nm, and its place is only rough.", "The lowest plasmon is taken as the first energy at which ε₁ rises through zero with an ε₂ under 2, or under 5 if that zero is sharp. The strongest peak of energy loss can lie far higher. Over 8 eV ε₁ often grazes zero, so the plasmon can be many eV wide, and another zero could have counted. Its energy hasn't been tested against measurement."], "values": {"unscreened_plasma_energy_of_free_electrons_eV": 2.9, "least_unscreened_plasma_energy_over_polarisations_eV": 2.68, "polarisation_of_plasmon_and_onset": "across c", "lowest_plasmon_eV": 16.03, "interband_onset_eV": null, "reflectance_percent": {"450 nm": 58, "550 nm": 53, "633 nm": 52, "650 nm": 52}, "permittivity_at_633_nm": {"ε1": 4.2, "ε2": 21}, "dip_in_reflectance": {"wavelength_nm": 650, "reflectance_percent": 52}, "interband_ε2": {"0.5 eV": 40, "0.75 eV": 44, "1 eV": 35, "1.25 eV": 30, "1.5 eV": 26, "2 eV": 21, "3 eV": 14, "5 eV": 7.0}, "colour_CIELAB": {"L*": 78, "a*": 1, "b*": -4, "C*": 4}, "sunlight_absorbed_by_an_opaque_piece_percent": 44, "daylight_through_a_10_nm_film_percent": 21, "width_of_hyperbolic_range_eV": 0.0, "absorption_of_a_small_sphere_in_water_um2_per_um3": {"400 to 700 nm": 13, "700 to 1350 nm": 4.8}, "mean_interband_ε2_from_800_to_2500_nm": 36}, "structure": {"cell": {"a": 3.333, "c": 13.179}, "sites": [["Zr", "2g", 0, 0, 0.3643], ["Zr", "2h", "1/3", "2/3", 0.1745], ["Al", "1a", 0, 0, 0], ["P", "1d", "1/3", "2/3", 0.5], ["N", "2i", "2/3", "1/3", 0.2674]], "relaxed_in": "r²SCAN", "starting_structure": "a calculated one from the Open Quantum Materials Database"}, "ground_state": {"method": "r²SCAN", "program": "dft", "energy_above_hull_meV_per_atom": 114, "magnetic_order": "none"}, "notes_on_the_results": {"notes": ["The free electrons' plasma energy is 2.90 eV (3.0 across c and 2.7 along c). The plasmon is given for light polarised across c, where the crystal conducts best. That polarisation's ε₁ first rises through zero at 0.45 eV, but with an ε₂ of 47 that is too damped to count as a plasmon. The lowest zero that is sharp, or has little loss, is the plasmon at 16.03 eV.", "Up to 8 eV, the mean ε₂ of the transitions between bands has a local peak of 7.9 at 6.9 eV. For light polarised across c, the ε₂ of the transitions between bands is already over 1 at 0.3 eV, the lowest energy that is looked at, so no onset is given. A clear window, in which it stays under 1 just above the plasmon, is looked for only where the plasmon lies under 5 eV.", "The absorption of a small sphere of it in water has no strong, clear peak between 0.5 and 5 eV, but rises to 60 μm² per μm³ by 5 eV. The sphere's plasmon needs ε₁ near −3.5 and a small ε₂.", "From 4.56 eV to 5.05 eV, ε₁ is negative for one polarisation and positive for another, and that is the widest of several such stretches. But to count as hyperbolic it has to be larger in size than ε₂ in both, and no such range is 0.05 eV wide. Within that stretch it comes nearest at 4.84 eV, where ε is 0.97 + 7.7i across c and −0.96 + 7.9i along c."]}, "run_times": {"this_property": ["r²SCAN single point with independent-particle optics (8 atoms, 676 k-points, 94 bands, k·p interpolation between the k-points): 1.8 min on 4 vCPUs (Intel Xeon)."]}}